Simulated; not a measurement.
{"formula": "Rb2MnCl5", "space_group": "I4mm", "property": "relaxed structure and formation energy", "method": {"name": "r²SCAN+U+rVV10 (U = 1.7 eV on Mn)", "program": "dft", "known_error": "On oxides and halides with a U in our tests, it missed measured formation enthalpies by 0.03 eV per atom and volumes by 2% on average. Its competing phases and elements may have used any of our builds. Put on one zero, their energies agreed within 0.13 meV per atom in nine of ten, but about one magnetic run in fifty ended in another state."}, "notes": ["A learned potential took the relaxation's first steps, and DFT finished it. No distortion of lower symmetry was looked for, except any that an order of spins or orbitals brings, so the crystal may be unstable against one.", "The hull is built from a list of measured and predicted phases of these elements, in the same method. Most of those were relaxed by a learned potential and then loosely by DFT, which in a few left the potential's cell as it was.", "The energies of the metals with a U, and of O₂, F₂ and Cl₂, each have a shift that is fitted to measured formation enthalpies.", "A label such as Cl1 counts that element's sites, in the structure's order.", "The formation energy is relative to bcc Rb, Mn's fitted energy and Cl₂'s fitted energy.", "Our list of phases has no other structure of this formula, so none was compared.", "In our tests on five chlorides and bromides, the gap in r²SCAN with a U was up to 1.5 eV too narrow.", "r²SCAN+U+rVV10 can choose the wrong magnetic order, or give one to a crystal that really has none."], "caution": "Some of these results are doubtful; see the notes after them.", "structure": {"cell": {"a": 7.118, "c": 9.364}, "sites": [["Rb", "4b", 0, 0.5, 0], ["Mn", "2a", 0, 0, 0.2184], ["Cl", "2a", 0, 0, 0.9679], ["Cl", "8c", 0.226, 0.226, 0.2554]], "relaxed_in": "r²SCAN+U+rVV10 (U = 1.7 eV on Mn)", "before_relaxation": {"source": "a calculated one from the Alexandria database", "space_group": "I4mm", "cell": {"a": 7.361, "c": 9.593}, "sites": [["Rb", "4b", 0, 0.5, 0], ["Mn", "2a", 0, 0, 0.2193], ["Cl", "2a", 0, 0, 0.9751], ["Cl", "8c", 0.218, 0.218, 0.2577]]}}, "values": {"formation_energy_eV_per_atom": -1.794, "energy_above_hull_meV_per_atom": 34, "band_gap_eV": 0.86, "gap_is_direct": false, "least_direct_gap_eV": 1.13, "density_g_per_cm3": 2.82, "volume_Å3_per_atom": 29.65, "magnetic_order": "ferromagnetic", "kind_of_order_is_decided_in_this_method": true, "net_moment_μB_per_formula_unit": 4.0, "dimensions_of_bonding": 3, "is_polar": true, "nearest_neighbours_Å": {"Mn–Cl": 2.3, "Rb–Cl": 3.41}, "neighbours": {"Rb": "10 Cl (4 at 3.41, 4 at 3.48 and 2 at 3.57 Å)", "Mn": "5 Cl (4 at 2.30 and 1 at 2.35 Å) [MnCl₅ square pyramid]", "Cl1": "1 Mn at 2.35 Å and 4 Rb at 3.57 Å", "Cl2": "1 Mn at 2.30 Å and 4 Rb (2 at 3.41 and 2 at 3.48 Å)"}, "lowest_mixture_of_other_formulas": [{"formula": "Rb2MnCl6", "space_group": "Fm-3m", "share_of_atoms": 0.562, "formation_energy_eV_per_atom": -1.671, "structure_is_from": "the Materials Project"}, {"formula": "Rb2MnCl4", "space_group": "I4/mmm", "share_of_atoms": 0.438, "formation_energy_eV_per_atom": -2.027, "structure_is_from": "the Materials Project"}], "energy_above_that_mixture_meV_per_atom": 34}, "notes_on_the_results": {"notes": ["Occupations of the d shells' natural orbitals, out of 1 for each spin, with U = 1.7 eV on Mn: Mn, majority 1.00 × 3, 0.99, 0.62 and minority 0.25, 0.15, 0.07 × 2, 0.06.", "The electrons with a U may settle in several states, and this is the lowest that a search found in this cell.", "The band gap is indirect, from Γ to the zone-boundary point k = (0.5, 0.5, 0.5). Both edges of the gap belong to the majority spin. The least direct gap within one spin lies at a point near k = (0.13, 0.13, 0). Here k is in the reciprocal axes of the conventional cell."]}, "run_times": {"relaxation_and_ground_state": ["The learned potential PET-OMat, first guess at the structure, which DFT may not use (8 atoms): 7 s on 4 vCPUs (AMD EPYC).", "r²SCAN+U+rVV10 single point, 13 runs (spin-polarised): from 8 s (8 atoms, 3×3×3 k-mesh, light settings) to 50 s (8 atoms, 256 k-points) on 4 vCPUs (Intel Xeon), summing to 5.0 min.", "r²SCAN+U+rVV10 single point, 5 runs (spin-polarised): from 13 s (16 atoms, 48 k-points, light settings) to 60 s (32 atoms, 64 k-points) on 16 vCPUs (Intel Xeon), summing to 2.6 min.", "r²SCAN+U+rVV10 search for the lowest filling of the orbitals, 2 runs (8 atoms, spin-polarised, light settings): 22 s (2×2×2 k-mesh) and 26 s (16 k-points) on 4 vCPUs (Intel Xeon).", "r²SCAN+U+rVV10 relaxation, 2 runs (8 atoms, 75 k-points, spin-polarised): 14 s (2 steps) and 16 s (6 steps) on 16 vCPUs (Intel Xeon).", "r²SCAN+U+rVV10 single point with band energies, 2 runs (8 atoms, 256 k-points, spin-polarised): 11 s (bands at 59 k-points) and 19 s (bands at 13 k-points) on 16 vCPUs.", "Together these used 81 vCPU-minutes."]}}